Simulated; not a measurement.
{"formula": "Ba4(CN2)N2", "space_group": "Pnma", "property": "effective masses", "method": {"name": "r²SCAN without spin–orbit coupling or phonons, as the bare bands' conductivity masses, averaged over each edge's carriers at 300 K", "program": "The DFT code and BoltzTraP2 26.3.1", "known_error": "We have no test on bands as narrow as its holes', whose masses depend strongly on the functional, and whose real carriers often hop as small polarons, while in our tests the electrons' masses of 12 semiconductors were 8% off HSE06's."}, "notes": ["A carrier's mass is the harmonic mean over directions.", "The distance to the next band is the least at one k-point, among the states within 0.1 eV of the edge.", "Coordinates of k are in the reciprocal axes of the conventional cell.", "The remaining notes are on the crystal's structure and ground state.", "The gap in r²SCAN is typically 20 to 30% too narrow, by our tests."], "caution": "The crystal's structure or ground state is in some doubt; see the notes after the results.", "values": {"electron_mass_mₑ": 0.92, "electron_masses_by_direction_mₑ": {"along b": 0.65, "along a": 1.1, "along c": 1.2}, "electron_density_of_states_mass_mₑ": 0.93, "effective_density_of_conduction_states_at_300_K_per_cm3": 2.2e+19, "conduction_bottom_at": "Γ", "distance_to_the_next_conduction_band_eV": 0.06, "hole_mass_mₑ": 6.5, "hole_masses_by_direction_mₑ": {"along b": 4.7, "along a": 5.3, "along c": 16}, "hole_density_of_states_mass_mₑ": 6.5, "effective_density_of_valence_states_at_300_K_per_cm3": 4.2e+20, "valence_top_at": "zone-boundary point k = (0, 0.5, 0.5)", "distance_to_the_next_valence_band_eV": 0.0}, "structure": {"cell": {"a": 13.131, "b": 3.999, "c": 15.083}, "sites": [["Ba", "4c", 0.0672, 0.25, 0.197], ["Ba", "4c", 0.1901, 0.25, 0.7568], ["Ba", "4c", 0.3631, 0.25, 0.4679], ["Ba", "4c", 0.4017, 0.25, 0.9187], ["C", "4c", 0.3424, 0.25, 0.1069], ["N", "4c", 0.0408, 0.25, 0.8661], ["N", "4c", 0.2042, 0.25, 0.3497], ["N", "4c", 0.2517, 0.25, 0.0857], ["N", "4c", 0.4333, 0.25, 0.1282]], "relaxed_in": "r²SCAN", "starting_structure": "a calculated one from the Materials Project"}, "ground_state": {"method": "r²SCAN", "program": "dft", "energy_above_hull_meV_per_atom": 0, "magnetic_order": "none"}, "notes_on_the_results": {"notes": ["Two bands meet at the valence top, to within 5 meV.", "The remaining notes are on the crystal's structure and ground state.", "The crystal's relaxation moved far from the starting structure."]}, "run_times": {"this_property": ["r²SCAN single point with band energies, 6 runs (36 atoms, 12 k-points): from 18 s (bands at 24 k-points) to 2.6 min (bands at 320 k-points) on 16 vCPUs (AMD EPYC), summing to 8.6 min.", "r²SCAN single point with band energies (36 atoms, 12 k-points, bands at 1 k-point): 30 s on 4 vCPUs (AMD EPYC).", "BoltzTraP2, band interpolation and Boltzmann transport (36 atoms, 20 bands, 409 irreducible k-points): 10 s on 4 vCPUs (AMD EPYC).", "Together these used 2.3 vCPU-hours."]}}